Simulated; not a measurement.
{"material": "amorphous B₀.₇Sr₀.₃O₁.₃₅ on 4H-SiC", "family": "amorphous insulators on GaN and silicon carbide", "design": {"channel": "4H-SiC", "host": "B", "guest": "Sr", "share": 0.3, "nitrogen": 0}, "what": "one cell of amorphous B₀.₇Sr₀.₃O₁.₃₅", "formula": "Sr16B36O70", "method": "Quenched from the melt with the learned potential PET-MAD, which also gave the vibrations, and relaxed with its cell in r²SCAN (our DFT code). The gap with vibrations is from one snapshot, so its difference from the gap at rest is noisy. A gap is at Γ. It passes over one filled level for every 20 anions, and up to as many empty ones that are spread over fewer than ten atoms. The optical permittivity is from r²SCAN in VASP.", "check_against_measurements": {"summary": "Barriers for holes were compared with 18 photoemission values from three groups, mostly of simple oxides on GaN. A change of insulator within one group's values was 0.63 eV off, against 1.03 eV for predicting no change, but among the metal oxides alone it was hardly better than predicting no change. Barriers for electrons failed the same check (1.6 eV off, no better than no change), and oxynitrides, the interface's own dipole and the other properties are unchecked.", "properties": {"barrier for holes": {"bar": "missed, with an error in a change of 0.63 eV, where 0.5 was allowed and predicting no change gives 1.03", "least_change_taken_as_resolved": "0.65 eV"}}, "failed": {"barrier for electrons": "an error in a change of 1.63 eV, against a bar of 0.50 and 1.60 for predicting no change"}}, "known_limit": "Against 12 measured cases on GaN and SiC, ten of this method's conduction edges were within about 0.8 eV, as often high as low. MgO's was about 3 eV too low, and that of an oxide of Al and Ti 1.5 eV too high. So a change in the barrier for electrons between insulators was no better than predicting none.", "caveats": ["By our own rule, a cell is partly crystallised if its cations' strongest Bragg peak is over half a perfect crystal's. Glassy ones have 0.15 to 0.4 of it, and some lie between.", "The hybrid's gaps of these glasses can miss those of real films by about 2 eV either way. Silica's is 9.9 eV against a measured 8.9 (Afanas'ev and Stesmans, 2000), and MgO's barriers on GaN are 2.3 eV for holes and 0.1 for electrons, against a measured 1.2 and 2.8 (Supardan and colleagues, 2019)."], "quench_ps": 15.0, "partly_crystallised": false, "density_g_cm3": 2.799, "optical_permittivity_zz": 2.335, "gap_ev": {"r2scan": 4.625, "hse06": 5.716, "dielectric_dependent_pbe0": 8.197, "dielectric_dependent_pbe0_with_vibrations": 7.824}, "cations": {"B": {"anions_around": 2.972, "median_bond_angstrom": 1.393}, "Sr": {"anions_around": 7.125, "median_bond_angstrom": 2.581}}, "largest_force_left_ev_angstrom": 0.058, "structure_from_learned_potential": {"lattice_angstrom": [[12.16, 0.0, 0.0], [0.0, 12.16, 0.0], [0.0, 0.0, 12.16]], "sites_fractional": [["B", 0.2722, 0.7264, 0.558], ["O", 0.707, 0.1545, 0.7763], ["O", 0.8575, 0.1262, 0.6562], ["O", 0.9474, 0.6344, 0.7468], ["B", 0.4265, 0.4773, 0.286], ["B", 0.7429, 0.6125, 0.1205], ["O", 0.616, 0.601, 0.9003], ["Sr", 0.1165, 0.8938, 0.7153], ["B", 0.1017, 0.0605, 0.498], ["B", 0.3954, 0.5154, 0.1408], ["Sr", 0.7836, 0.3313, 0.5004], ["O", 0.6953, 0.8787, 0.649], ["O", 0.85, 0.1843, 0.3763], ["O", 0.1845, 0.2254, 0.1856], ["Sr", 0.1006, 0.1746, 0.9019], ["B", 0.6403, 0.9786, 0.3376], ["B", 0.5854, 0.825, 0.6226], ["O", 0.436, 0.4552, 0.3913], ["B", 0.1987, 0.295, 0.2611], ["B", 0.1584, 0.6947, 0.9466], ["O", 0.6805, 0.6118, 0.4255], ["Sr", 0.273, 0.8976, 0.9956], ["O", 0.0189, 0.7836, 0.3369], ["O", 0.7906, 0.7517, 0.7791], ["O", 0.5936, 0.4269, 0.9212], ["O", 0.4735, 0.1543, 0.14], ["O", 0.3742, 0.7171, 0.9743], ["Sr", 0.5138, 0.5702, 0.57], ["O", 0.9588, 0.0403, 0.2761], ["O", 0.929, 0.4783, 0.4873], ["Sr", 0.9689, 0.6741, 0.5046], ["O", 0.9465, 0.2486, 0.7832], ["O", 0.4201, 0.2738, 0.4756], ["B", 0.7441, 0.1354, 0.6684], ["O", 0.74, 0.9575, 0.3192], ["O", 0.4721, 0.532, 0.7803], ["O", 0.3425, 0.9994, 0.1806], ["O", 0.6486, 0.479, 0.7339], ["O", 0.2013, 0.8406, 0.2781], ["B", 0.9231, 0.5358, 0.8243], ["B", 0.5292, 0.026, 0.9182], ["O", 0.4907, 0.8917, 0.6217], ["O", 0.347, 0.6873, 0.4828], ["Sr", 0.1587, 0.035, 0.2613], ["B", 0.9428, 0.5825, 0.0338], ["B", 0.9019, 0.1137, 0.3222], ["Sr", 0.8393, 0.9555, 0.5321], ["B", 0.0994, 0.642, 0.1396], ["B", 0.4116, 0.0752, 0.1602], ["Sr", 0.852, 0.811, 0.2308], ["O", 0.1356, 0.6571, 0.2458], ["O", 0.3351, 0.1278, 0.6897], ["O", 0.5417, 0.9956, 0.3622], ["O", 0.5167, 0.8166, 0.1492], ["B", 0.007, 0.954, 0.0555], ["O", 0.1571, 0.1337, 0.4502], ["O", 0.046, 0.9841, 0.5387], ["B", 0.7574, 0.4549, 0.7568], ["B", 0.0078, 0.425, 0.5447], ["O", 0.3715, 0.5718, 0.2392], ["O", 0.8106, 0.3744, 0.699], ["O", 0.0956, 0.0103, 0.05], ["O", 0.3814, 0.3672, 0.8212], ["B", 0.1184, 0.7696, 0.2899], ["B", 0.5912, 0.7433, 0.175], ["O", 0.7567, 0.5958, 0.2427], ["B", 0.3969, 0.4544, 0.7473], ["B", 0.6754, 0.6246, 0.3122], ["O", 0.1679, 0.6874, 0.5688], ["O", 0.4506, 0.968, 0.9574], ["O", 0.9752, 0.5618, 0.9302], ["O", 0.3734, 0.5278, 0.0347], ["Sr", 0.4019, 0.8305, 0.3234], ["O", 0.7893, 0.7712, 0.4549], ["Sr", 0.153, 0.5387, 0.7315], ["O", 0.2141, 0.3623, 0.3379], ["B", 0.6941, 0.7203, 0.4707], ["B", 0.8944, 0.7333, 0.7302], ["O", 0.6806, 0.125, 0.5813], ["Sr", 0.4679, 0.2979, 0.0021], ["Sr", 0.2213, 0.551, 0.4053], ["O", 0.116, 0.4573, 0.5461], ["O", 0.9358, 0.8068, 0.6581], ["B", 0.3839, 0.8806, 0.5774], ["O", 0.9803, 0.3314, 0.6084], ["B", 0.2916, 0.2964, 0.8167], ["B", 0.3273, 0.6204, 0.9763], ["O", 0.8091, 0.5148, 0.8349], ["B", 0.5794, 0.5109, 0.8248], ["O", 0.3089, 0.1969, 0.8743], ["B", 0.9317, 0.3517, 0.7184], ["O", 0.3548, 0.9399, 0.4909], ["O", 0.238, 0.0204, 0.8304], ["O", 0.6807, 0.5216, 0.0761], ["O", 0.9822, 0.4437, 0.7744], ["B", 0.6407, 0.0991, 0.8412], ["O", 0.999, 0.0614, 0.7769], ["O", 0.2241, 0.5976, 0.9297], ["B", 0.7039, 0.7926, 0.7239], ["O", 0.3078, 0.8106, 0.6304], ["O", 0.4511, 0.4233, 0.1859], ["O", 0.5983, 0.749, 0.7224], ["O", 0.1949, 0.3208, 0.7738], ["Sr", 0.5606, 0.7866, 0.9414], ["O", 0.3421, 0.4661, 0.6528], ["O", 0.5528, 0.141, 0.9041], ["O", 0.9222, 0.898, 0.0649], ["B", 0.638, 0.518, 0.9749], ["O", 0.5857, 0.6865, 0.2767], ["O", 0.1445, 0.7712, 0.8722], ["B", 0.4878, 0.3565, 0.4557], ["O", 0.8475, 0.6295, 0.0685], ["Sr", 0.4819, 0.0942, 0.5448], ["O", 0.5876, 0.3826, 0.4901], ["B", 0.2982, 0.1049, 0.7907], ["O", 0.599, 0.7567, 0.5229], ["Sr", 0.2374, 0.2899, 0.5692], ["B", 0.936, 0.1433, 0.7408], ["O", 0.135, 0.7151, 0.0588], ["O", 0.6818, 0.7201, 0.1082], ["O", 0.0229, 0.5651, 0.117], ["O", 0.6271, 0.9866, 0.8625]]}, "structure_after_r2scan": {"lattice_angstrom": [[12.468, 0.21, 0.05], [0.21, 11.756, -0.173], [0.05, -0.173, 11.79]], "sites_fractional": [["B", 0.2899, 0.7266, 0.5567], ["O", 0.7414, 0.1151, 0.8066], ["O", 0.864, 0.1219, 0.6583], ["O", 0.9575, 0.6392, 0.7497], ["B", 0.4145, 0.464, 0.2735], ["B", 0.725, 0.5875, 0.1268], ["O", 0.6134, 0.5838, 0.8969], ["Sr", 0.1251, 0.8922, 0.7026], ["B", 0.1029, 0.0698, 0.4842], ["B", 0.3984, 0.4984, 0.125], ["Sr", 0.7512, 0.3326, 0.5142], ["O", 0.7129, 0.8885, 0.6551], ["O", 0.8323, 0.1635, 0.4009], ["O", 0.1604, 0.2589, 0.1034], ["Sr", 0.1008, 0.1804, 0.9092], ["B", 0.6318, 0.9691, 0.3415], ["B", 0.6069, 0.8278, 0.6455], ["O", 0.4085, 0.4431, 0.3821], ["B", 0.1697, 0.3515, 0.1589], ["B", 0.1621, 0.6888, 0.9472], ["O", 0.6821, 0.5824, 0.4436], ["Sr", 0.2738, 0.8949, 0.9801], ["O", 0.9921, 0.8172, 0.3632], ["O", 0.8164, 0.7776, 0.7983], ["O", 0.6057, 0.4015, 0.8991], ["O", 0.4947, 0.1308, 0.1202], ["O", 0.373, 0.707, 0.966], ["Sr", 0.4974, 0.571, 0.5494], ["O", 0.9623, 0.1303, 0.2384], ["O", 0.9143, 0.4599, 0.4907], ["Sr", 0.9715, 0.6584, 0.507], ["O", 0.9595, 0.2445, 0.7857], ["O", 0.3873, 0.2585, 0.4611], ["B", 0.756, 0.1345, 0.6892], ["O", 0.7281, 0.9374, 0.3224], ["O", 0.4894, 0.5131, 0.7543], ["O", 0.3374, 0.012, 0.1691], ["O", 0.6706, 0.475, 0.7194], ["O", 0.1626, 0.9008, 0.3087], ["B", 0.9308, 0.5435, 0.8319], ["B", 0.532, 0.0117, 0.912], ["O", 0.5123, 0.8977, 0.6377], ["O", 0.3455, 0.6924, 0.4599], ["Sr", 0.1531, 0.0898, 0.2332], ["B", 0.9288, 0.6045, 0.045], ["B", 0.8956, 0.1489, 0.3177], ["Sr", 0.856, 0.9492, 0.5168], ["B", 0.0896, 0.684, 0.1512], ["B", 0.42, 0.068, 0.1448], ["Sr", 0.8393, 0.7776, 0.2361], ["O", 0.1264, 0.7069, 0.2598], ["O", 0.3293, 0.1425, 0.689], ["O", 0.5366, 0.9987, 0.3676], ["O", 0.4971, 0.7959, 0.1796], ["B", 0.012, 0.9415, 0.066], ["O", 0.1505, 0.1481, 0.4354], ["O", 0.0525, 0.9971, 0.5357], ["B", 0.7762, 0.459, 0.7534], ["B", 0.0052, 0.4204, 0.5378], ["O", 0.3728, 0.5642, 0.2223], ["O", 0.8337, 0.373, 0.6988], ["O", 0.0929, 0.0012, 0.0441], ["O", 0.3861, 0.3625, 0.8127], ["B", 0.0909, 0.8194, 0.3157], ["B", 0.5715, 0.7182, 0.2008], ["O", 0.7445, 0.5639, 0.2495], ["B", 0.4011, 0.4488, 0.7358], ["B", 0.6685, 0.5945, 0.3274], ["O", 0.1849, 0.7047, 0.5745], ["O", 0.4496, 0.9567, 0.9419], ["O", 0.9751, 0.5794, 0.944], ["O", 0.3848, 0.5095, 0.0151], ["Sr", 0.3698, 0.8609, 0.3321], ["O", 0.7912, 0.7447, 0.4596], ["Sr", 0.1542, 0.5477, 0.7319], ["O", 0.1837, 0.4385, 0.2192], ["B", 0.7014, 0.6962, 0.4899], ["B", 0.9091, 0.7454, 0.7355], ["O", 0.6793, 0.1541, 0.6152], ["Sr", 0.4782, 0.2813, 0.9827], ["Sr", 0.2174, 0.5619, 0.3863], ["O", 0.1033, 0.4728, 0.5216], ["O", 0.9468, 0.8101, 0.6526], ["B", 0.4083, 0.874, 0.5994], ["O", 0.0096, 0.3308, 0.6144], ["B", 0.2935, 0.3005, 0.8223], ["B", 0.3295, 0.6078, 0.9697], ["O", 0.818, 0.5275, 0.8341], ["B", 0.5916, 0.4946, 0.8073], ["O", 0.3098, 0.1989, 0.8836], ["B", 0.9495, 0.3502, 0.723], ["O", 0.3626, 0.9413, 0.5239], ["O", 0.2414, 0.0207, 0.8233], ["O", 0.6703, 0.4935, 0.0739], ["O", 0.9923, 0.4452, 0.7883], ["B", 0.6556, 0.0749, 0.8546], ["O", 0.0067, 0.0503, 0.7793], ["O", 0.2249, 0.5847, 0.937], ["B", 0.7272, 0.8157, 0.7456], ["O", 0.3531, 0.7812, 0.6419], ["O", 0.4449, 0.3999, 0.1748], ["O", 0.6254, 0.7736, 0.7579], ["O", 0.1972, 0.3325, 0.7875], ["Sr", 0.5588, 0.7732, 0.9594], ["O", 0.3359, 0.4707, 0.6486], ["O", 0.5476, 0.1179, 0.8572], ["O", 0.9364, 0.8819, 0.0942], ["B", 0.636, 0.4943, 0.9663], ["O", 0.5744, 0.6534, 0.3002], ["O", 0.1488, 0.7569, 0.8619], ["B", 0.4557, 0.3404, 0.4473], ["O", 0.8231, 0.6149, 0.0707], ["Sr", 0.489, 0.1067, 0.5634], ["O", 0.5526, 0.3618, 0.4865], ["B", 0.2982, 0.1096, 0.7915], ["O", 0.6156, 0.7389, 0.5545], ["Sr", 0.2225, 0.2885, 0.5796], ["B", 0.9448, 0.1346, 0.7418], ["O", 0.1441, 0.7252, 0.0609], ["O", 0.6589, 0.6968, 0.1265], ["O", 0.9944, 0.6312, 0.1402], ["O", 0.6437, 0.9759, 0.9158]]}, "run_times": ["r²SCAN and HSE06 on the channel's crystal in our DFT code (8 atoms): 8 s on 16 vCPUs (Intel Xeon).", "melt, quench and vibrations of the glass with PET-MAD, 6 runs (122 atoms): 3,415 to 3,608 s each on 4 vCPUs (AMD EPYC).", "r²SCAN relaxation of the glass in our DFT code, 6 runs (122 atoms): 306 to 1,105 s each on 16 vCPUs (AMD EPYC, Intel Xeon).", "levels of the glass in our DFT code, once with HSE06 and twice with dielectric-dependent PBE0, 6 runs (122 atoms): 267 to 363 s each on 16 vCPUs (AMD EPYC).", "melt and quench of the insulator on the channel with PET-MAD, 10 runs (295 atoms): 872 to 2,196 s each on 16 vCPUs (AMD EPYC, Intel Xeon).", "r²SCAN relaxation of the stack in our DFT code, 10 runs (391 atoms): 268 to 475 s each on 16 vCPUs (AMD EPYC, Intel Xeon)."]}